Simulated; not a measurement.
{"material": "amorphous Si₁O₁.₂₂N₀.₅₂ on monolayer MoSe₂", "family": "amorphous insulators on monolayer channels", "design": {"channel": "MoSe2", "host": "Si", "guest": "Si", "share": 0.4, "nitrogen": 0.3}, "what": "one periodic stack of amorphous Si₁O₁.₂₂N₀.₅₂ and monolayer MoSe₂, with two interfaces", "formula": "Mo12H8N28O66Se24Si52", "method": "A stack is periodic, with one perfect trigonal prismatic sheet of 12 formula units between the two faces of a film of the insulator. The film was melted and quenched alone by the learned potential PET-MAD, with every mass set to 25 u, and four hydrogens on each face, which extra anions balance (two H₂O in an oxide). Restraints kept it within 21 Å, the anions apart, and each hydrogen on an anion near its face. That potential, with D3's dispersion, laid the sheet on the film and set the stack's height. Then r²SCAN+rVV10 relaxed its atoms for up to about eight steps at Γ, and r²SCAN at one other k-point lined up the sheet and the film's middle by the potentials at their atoms. The insulator's edges are medians over 6 cells of the glass alone, which PET-MAD quenched and r²SCAN relaxed. They are from PBE0 with 1/ε∞ of exact exchange, in one snapshot of PET-MAD's zero-point and 300 K vibrations. The sheet is cut from the 2H crystal, as r²SCAN+rVV10 relaxes that. Its edges are the free sheet's in HSE06, each moved as spin–orbit coupling moves r²SCAN's. The code is our DFT code, but for the crystal, the spin–orbit shifts and the glass's ε∞, which are VASP's.", "check_against_measurements": {"summary": "This method failed its check, against 20 barriers for holes by photoemission on MoS₂ and WS₂ of one or more layers. A change of insulator was 1.31 eV off (root mean square), where 0.5 was allowed and predicting no change gives 1.28. The values were 1.0 eV off, and the worst, one each of TiO₂ and ZnO, 2.5 eV. Three changes of channel on silica were 0.95 eV off, against 0.57. Six conduction edges by internal photoemission were from 0.4 eV too low to 1.4 eV too high. These figures are from before hydrogen was tethered to the anions in the melt. The channel's gap, which the barrier for electrons subtracts, is unchecked, as are the density, the permittivity and the bonds.", "properties": {}}, "caveats": ["The barriers rest on the dipoles of the film's faces, which the potential and the assumed amount of hydrogen set, and the standard errors leave that out. The potential feels no long-range field, and nothing keeps a film unpolarised. So a stack's barriers are for the film's middle, between faces whose own can differ by 2 eV. An insulator that is grown on a sheet may meet it quite differently, and its screening of the sheet's gap isn't included.", "A stack has a gap if r²SCAN gives it over 0.3 eV at its one k-point. The others are averaged in, and the mean is unsound if they are the majority.", "By our own rule, a cell is partly crystallised if its cations' strongest Bragg peak is over half a perfect crystal's. Glassy ones have 0.15 to 0.4 of it, and some lie between.", "The hybrid's gaps of these glasses can miss those of real films by about 2 eV either way. Silica's is 9.9 eV against a measured 8.9 (Afanas'ev and Stesmans, 2000).", "The quick quench leaves defects in some films, such as molecules of water, or silicon with under four anions."], "this_stack": {"electron_barrier_ev": 1.034, "hole_barrier_ev": 3.74, "r2scan_gap_at_one_k_point_ev": 1.998}, "mean_of_all_stacks": {"electron_barrier_ev": 2.348, "hole_barrier_ev": 2.429, "percent_with_a_gap": 68.75}, "partly_crystallised": false, "strongest_bragg_peak_of_the_cations": 0.208, "closest_pair_across_without_hydrogen": {"atoms": "Se–O", "angstrom": 3.04}, "hydrogens_on_no_anion": 0, "oxygens_with_two_or_more_hydrogens": 0, "silicons_with_under_four_anions": 5, "quench_ps": 13.8, "structure_from_learned_potential": {"lattice_angstrom": [[11.46, 0.0, 0.0], [-5.73, 9.924, 0.0], [0.0, 0.0, 28.612]], "sites_fractional": [["Mo", 0.1477, 0.6495, 0.0624], ["Se", 0.8144, 0.3158, 0.0046], ["Se", 0.8144, 0.3164, 0.1203], ["Mo", 0.3145, 0.9824, 0.0629], ["Se", 0.981, 0.6496, 0.0044], ["Se", 0.9809, 0.6487, 0.1203], ["Mo", 0.1458, 0.1475, 0.063], ["Se", 0.8145, 0.816, 0.0048], ["Se", 0.8135, 0.8154, 0.1205], ["Mo", 0.3134, 0.4825, 0.0625], ["Se", 0.9807, 0.1488, 0.0049], ["Se", 0.9801, 0.1497, 0.1207], ["Mo", 0.4808, 0.8157, 0.0629], ["Se", 0.1475, 0.4827, 0.0044], ["Se", 0.1476, 0.4835, 0.1201], ["Mo", 0.4811, 0.3149, 0.0623], ["Se", 0.1474, 0.9816, 0.0053], ["Se", 0.1473, 0.9815, 0.1209], ["Mo", 0.6472, 0.6489, 0.0626], ["Se", 0.3118, 0.3136, 0.0059], ["Se", 0.3142, 0.3155, 0.1192], ["Mo", 0.8142, 0.9829, 0.0628], ["Se", 0.4807, 0.6492, 0.0047], ["Se", 0.4802, 0.6484, 0.1207], ["Mo", 0.6476, 0.1493, 0.0626], ["Se", 0.3149, 0.8164, 0.0049], ["Se", 0.3141, 0.8153, 0.1207], ["Mo", 0.8147, 0.4825, 0.0623], ["Se", 0.4806, 0.1484, 0.0046], ["Se", 0.4812, 0.1494, 0.1206], ["Mo", 0.9808, 0.8154, 0.0627], ["Se", 0.6477, 0.4824, 0.0046], ["Se", 0.6478, 0.4822, 0.1201], ["Mo", 0.9811, 0.3162, 0.0625], ["Se", 0.6476, 0.9823, 0.0051], ["Se", 0.647, 0.9825, 0.1205], ["Si", 0.3396, 0.8866, 0.5172], ["O", 0.9498, 0.0752, 0.5589], ["Si", 0.479, 0.82, 0.7625], ["O", 0.4784, 0.548, 0.7448], ["Si", 0.6468, 0.0396, 0.6017], ["Si", 0.1647, 0.9486, 0.6935], ["O", 0.3527, 0.1344, 0.3457], ["O", 0.3022, 0.9996, 0.8381], ["Si", 0.5326, 0.9858, 0.4397], ["Si", 0.0165, 0.8164, 0.292], ["N", 0.8866, 0.2012, 0.7203], ["Si", 0.3558, 0.3117, 0.8755], ["Si", 0.9752, 0.5285, 0.5957], ["Si", 0.9532, 0.098, 0.3635], ["O", 0.2236, 0.8161, 0.4762], ["O", 0.0144, 0.5316, 0.3457], ["N", 0.9233, 0.7524, 0.3426], ["O", 0.0733, 0.8706, 0.8927], ["O", 0.8931, 0.6714, 0.7842], ["O", 0.2039, 0.6029, 0.2818], ["O", 0.9611, 0.6215, 0.4202], ["N", 0.9871, 0.0867, 0.4298], ["Si", 0.8997, 0.9337, 0.4511], ["O", 0.8213, 0.3656, 0.4066], ["O", 0.5691, 0.7712, 0.7898], ["N", 0.37, 0.6037, 0.4215], ["O", 0.0483, 0.7025, 0.2727], ["N", 0.4869, 0.026, 0.6002], ["N", 0.285, 0.1491, 0.4364], ["N", 0.2605, 0.9954, 0.7454], ["O", 0.7038, 0.019, 0.5519], ["O", 0.5071, 0.1574, 0.784], ["N", 0.1239, 0.1396, 0.3578], ["Si", 0.0904, 0.0775, 0.5688], ["O", 0.1349, 0.8708, 0.3985], ["N", 0.6169, 0.3012, 0.5761], ["O", 0.2539, 0.3469, 0.8468], ["Si", 0.4118, 0.7372, 0.3867], ["O", 0.5439, 0.8767, 0.4054], ["O", 0.6287, 0.908, 0.6283], ["O", 0.4683, 0.3098, 0.8424], ["O", 0.5308, 0.4978, 0.4423], ["Si", 0.7627, 0.5604, 0.8147], ["O", 0.0794, 0.4781, 0.4302], ["O", 0.4343, 0.9103, 0.7909], ["O", 0.859, 0.5743, 0.7025], ["Si", 0.2411, 0.1368, 0.7477], ["O", 0.9991, 0.4577, 0.7465], ["O", 0.7694, 0.1647, 0.6292], ["O", 0.6585, 0.6197, 0.8165], ["Si", 0.4983, 0.5933, 0.3197], ["O", 0.4273, 0.8212, 0.2431], ["O", 0.3541, 0.5424, 0.5853], ["Si", 0.1009, 0.4353, 0.6341], ["Si", 0.049, 0.5674, 0.291], ["Si", 0.2187, 0.4936, 0.4485], ["O", 0.4169, 0.3191, 0.5087], ["Si", 0.6815, 0.2847, 0.4346], ["Si", 0.3697, 0.5311, 0.6416], ["O", 0.8941, 0.8032, 0.4301], ["N", 0.8102, 0.5414, 0.8683], ["O", 0.6627, 0.1346, 0.4451], ["N", 0.9518, 0.4369, 0.6507], ["Si", 0.7804, 0.7269, 0.5313], ["Si", 0.3595, 0.7184, 0.2816], ["O", 0.0077, 0.2698, 0.8075], ["O", 0.5038, 0.6654, 0.6607], ["Si", 0.9717, 0.5295, 0.7024], ["O", 0.739, 0.7194, 0.7317], ["O", 0.0068, 0.837, 0.7064], ["N", 0.2276, 0.3811, 0.2154], ["O", 0.4351, 0.43, 0.9137], ["Si", 0.3227, 0.8773, 0.6094], ["Si", 0.257, 0.676, 0.6947], ["N", 0.4041, 0.0021, 0.4162], ["Si", 0.1984, 0.9972, 0.8759], ["Si", 0.5271, 0.815, 0.6661], ["N", 0.3325, 0.7718, 0.5634], ["Si", 0.7982, 0.9509, 0.5474], ["O", 0.2449, 0.5425, 0.503], ["N", 0.239, 0.3567, 0.4312], ["O", 0.8919, 0.8335, 0.2693], ["O", 0.9479, 0.4368, 0.2606], ["Si", 0.2658, 0.5997, 0.5559], ["Si", 0.6133, 0.6653, 0.7698], ["O", 0.8703, 0.4782, 0.5537], ["O", 0.1472, 0.1294, 0.793], ["Si", 0.2209, 0.1164, 0.3182], ["Si", 0.1631, 0.1864, 0.4162], ["Si", 0.5627, 0.4368, 0.4873], ["Si", 0.8773, 0.7087, 0.7303], ["Si", 0.4016, 0.4756, 0.4121], ["Si", 0.0477, 0.8114, 0.5753], ["N", 0.6698, 0.3701, 0.4815], ["N", 0.3937, 0.0741, 0.5189], ["O", 0.3367, 0.697, 0.7425], ["O", 0.4332, 0.5142, 0.2715], ["Si", 0.5143, 0.3012, 0.7895], ["Si", 0.4006, 0.1407, 0.3988], ["Si", 0.4995, 0.1516, 0.5641], ["O", 0.2051, 0.1934, 0.6008], ["N", 0.1908, 0.3596, 0.7505], ["N", 0.7948, 0.8691, 0.4959], ["Si", 0.1884, 0.2335, 0.6541], ["O", 0.1175, 0.6739, 0.6989], ["N", 0.3892, 0.2894, 0.7524], ["N", 0.2369, 0.5419, 0.6657], ["Si", 0.3731, 0.0098, 0.7879], ["O", 0.6712, 0.4194, 0.7851], ["Si", 0.3462, 0.3658, 0.246], ["Si", 0.2556, 0.8569, 0.4209], ["O", 0.0397, 0.9365, 0.5976], ["Si", 0.3164, 0.1594, 0.4957], ["O", 0.1486, 0.9658, 0.2943], ["O", 0.3714, 0.8028, 0.6582], ["N", 0.6742, 0.556, 0.5279], ["O", 0.6603, 0.6862, 0.3193], ["N", 0.2585, 0.1526, 0.8993], ["O", 0.7554, 0.8073, 0.5753], ["O", 0.0111, 0.6818, 0.6086], ["Si", 0.9769, 0.7557, 0.3967], ["O", 0.4775, 0.9092, 0.4896], ["O", 0.842, 0.9388, 0.3487], ["O", 0.2116, 0.8853, 0.565], ["N", 0.1713, 0.1076, 0.6919], ["O", 0.4472, 0.4745, 0.3587], ["N", 0.3391, 0.3838, 0.6677], ["N", 0.057, 0.2722, 0.6432], ["Si", 0.8155, 0.8039, 0.321], ["Si", 0.1525, 0.2748, 0.8036], ["O", 0.9163, 0.2048, 0.3494], ["Si", 0.716, 0.4223, 0.5388], ["N", 0.1087, 0.5091, 0.5816], ["O", 0.2377, 0.914, 0.6507], ["O", 0.5547, 0.2643, 0.4023], ["O", 0.2779, 0.232, 0.2784], ["O", 0.1642, 0.0936, 0.5187], ["Si", 0.8962, 0.2293, 0.665], ["O", 0.5686, 0.8887, 0.7157], ["O", 0.9375, 0.755, 0.5333], ["Si", 0.0092, 0.3183, 0.7523], ["Si", 0.969, 0.493, 0.3995], ["O", 0.2764, 0.7514, 0.3889], ["Si", 0.3502, 0.4051, 0.7294], ["O", 0.454, 0.351, 0.2129], ["N", 0.434, 0.6987, 0.3304], ["H", 0.1978, 0.4443, 0.228], ["H", 0.1468, 0.2964, 0.2034], ["H", 0.9155, 0.3532, 0.2777], ["H", 0.4706, 0.2792, 0.221], ["H", 0.8913, 0.6228, 0.8823], ["H", 0.5293, 0.4883, 0.9066], ["H", 0.8042, 0.4543, 0.8784], ["H", 0.1981, 0.1487, 0.9261]]}, "structure_after_r2scan": {"lattice_angstrom": [[11.46, 0.0, 0.0], [-5.73, 9.924, 0.0], [0.0, 0.0, 28.612]], "sites_fractional": [["Mo", 0.1165, 0.6263, 0.0648], ["Se", 0.7833, 0.2914, 0.0068], ["Se", 0.7836, 0.2927, 0.123], ["Mo", 0.2833, 0.959, 0.0654], ["Se", 0.9505, 0.6265, 0.0064], ["Se", 0.9498, 0.6253, 0.1231], ["Mo", 0.1148, 0.1238, 0.0656], ["Se", 0.7829, 0.7924, 0.0071], ["Se", 0.7827, 0.7916, 0.1233], ["Mo", 0.2827, 0.459, 0.0653], ["Se", 0.9493, 0.1247, 0.0072], ["Se", 0.9492, 0.1256, 0.1236], ["Mo", 0.4496, 0.792, 0.0656], ["Se", 0.1166, 0.459, 0.0069], ["Se", 0.1159, 0.4599, 0.1229], ["Mo", 0.4505, 0.2921, 0.0648], ["Se", 0.1163, 0.9583, 0.0074], ["Se", 0.1157, 0.9575, 0.1236], ["Mo", 0.6163, 0.6256, 0.0651], ["Se", 0.2807, 0.2906, 0.0081], ["Se", 0.283, 0.2909, 0.1224], ["Mo", 0.7826, 0.9586, 0.0654], ["Se", 0.4493, 0.6257, 0.0073], ["Se", 0.4497, 0.6249, 0.1237], ["Mo", 0.6165, 0.1253, 0.0652], ["Se", 0.284, 0.7931, 0.0071], ["Se", 0.2827, 0.792, 0.1235], ["Mo", 0.7847, 0.4594, 0.0645], ["Se", 0.4499, 0.125, 0.007], ["Se", 0.4502, 0.1262, 0.1234], ["Mo", 0.9493, 0.7916, 0.0651], ["Se", 0.6176, 0.4594, 0.0069], ["Se", 0.6189, 0.4595, 0.1223], ["Mo", 0.9499, 0.2922, 0.065], ["Se", 0.616, 0.9582, 0.0073], ["Se", 0.616, 0.9587, 0.1237], ["Si", 0.3432, 0.8916, 0.5164], ["O", 0.9574, 0.0799, 0.5592], ["Si", 0.4889, 0.8236, 0.7621], ["O", 0.488, 0.5529, 0.7439], ["Si", 0.6559, 0.0466, 0.6013], ["Si", 0.1736, 0.9529, 0.6927], ["O", 0.3608, 0.1432, 0.3453], ["O", 0.3083, 0.0008, 0.8371], ["Si", 0.5391, 0.9924, 0.4399], ["Si", 0.0255, 0.8254, 0.2909], ["N", 0.8957, 0.2091, 0.7187], ["Si", 0.3589, 0.3089, 0.876], ["Si", 0.9832, 0.534, 0.5952], ["Si", 0.9615, 0.1046, 0.3633], ["O", 0.2288, 0.8208, 0.4752], ["O", 0.0121, 0.5321, 0.3432], ["N", 0.9317, 0.762, 0.3416], ["O", 0.0746, 0.8658, 0.889], ["O", 0.9022, 0.6745, 0.7836], ["O", 0.2123, 0.6109, 0.285], ["O", 0.9693, 0.6276, 0.4182], ["N", 0.9965, 0.0919, 0.4294], ["Si", 0.908, 0.9393, 0.4506], ["O", 0.8287, 0.3712, 0.4074], ["O", 0.5764, 0.7727, 0.7898], ["N", 0.3789, 0.6111, 0.4209], ["O", 0.0584, 0.7123, 0.2721], ["N", 0.4958, 0.0318, 0.5994], ["N", 0.2931, 0.156, 0.4359], ["N", 0.2704, 0.9999, 0.7441], ["O", 0.7119, 0.0251, 0.5514], ["O", 0.5133, 0.1607, 0.7841], ["N", 0.1318, 0.146, 0.3572], ["Si", 0.0985, 0.0824, 0.5684], ["O", 0.1425, 0.8779, 0.3977], ["N", 0.6236, 0.3067, 0.5762], ["O", 0.2618, 0.3481, 0.8456], ["Si", 0.4214, 0.7455, 0.3864], ["O", 0.5528, 0.8839, 0.4062], ["O", 0.6396, 0.9162, 0.6283], ["O", 0.4752, 0.3143, 0.8427], ["O", 0.5391, 0.5054, 0.4422], ["Si", 0.7722, 0.5626, 0.8143], ["O", 0.0885, 0.4862, 0.428], ["O", 0.4444, 0.9147, 0.7899], ["O", 0.8688, 0.5794, 0.7018], ["Si", 0.2502, 0.1408, 0.7468], ["O", 0.0105, 0.4638, 0.7459], ["O", 0.7793, 0.1736, 0.6277], ["O", 0.668, 0.6226, 0.8161], ["Si", 0.5074, 0.6018, 0.319], ["O", 0.4341, 0.8193, 0.2412], ["O", 0.3593, 0.5454, 0.5845], ["Si", 0.1116, 0.4422, 0.6328], ["Si", 0.0565, 0.575, 0.2894], ["Si", 0.2267, 0.5005, 0.447], ["O", 0.4232, 0.3256, 0.5085], ["Si", 0.6885, 0.2908, 0.4348], ["Si", 0.3795, 0.5362, 0.6407], ["O", 0.9018, 0.808, 0.4301], ["N", 0.8283, 0.5411, 0.8652], ["O", 0.6688, 0.1409, 0.4463], ["N", 0.9615, 0.4422, 0.65], ["Si", 0.7874, 0.7328, 0.5312], ["Si", 0.3685, 0.722, 0.2814], ["O", 0.016, 0.272, 0.8058], ["O", 0.5143, 0.6709, 0.659], ["Si", 0.9819, 0.5352, 0.702], ["O", 0.7483, 0.7243, 0.7314], ["O", 0.0157, 0.8414, 0.7058], ["N", 0.2173, 0.3828, 0.2217], ["O", 0.4269, 0.4175, 0.9175], ["Si", 0.3333, 0.8831, 0.6089], ["Si", 0.2671, 0.6812, 0.6936], ["N", 0.4112, 0.0084, 0.4158], ["Si", 0.2015, 0.9944, 0.8747], ["Si", 0.538, 0.8204, 0.6657], ["N", 0.3398, 0.7775, 0.5626], ["Si", 0.8059, 0.9566, 0.5473], ["O", 0.2512, 0.5484, 0.5018], ["N", 0.2477, 0.3639, 0.4303], ["O", 0.9013, 0.8425, 0.2682], ["O", 0.9608, 0.4521, 0.2553], ["Si", 0.2738, 0.6057, 0.5547], ["Si", 0.6228, 0.6686, 0.7697], ["O", 0.8766, 0.4814, 0.5537], ["O", 0.1544, 0.1321, 0.7913], ["Si", 0.2295, 0.1251, 0.3171], ["Si", 0.1713, 0.1932, 0.4153], ["Si", 0.5694, 0.4434, 0.4872], ["Si", 0.8863, 0.7132, 0.7302], ["Si", 0.4105, 0.4832, 0.4114], ["Si", 0.0554, 0.8164, 0.5747], ["N", 0.6764, 0.3767, 0.4816], ["N", 0.3995, 0.08, 0.5188], ["O", 0.3465, 0.702, 0.7414], ["O", 0.4351, 0.5255, 0.2713], ["Si", 0.5211, 0.3047, 0.7897], ["Si", 0.4082, 0.1473, 0.3982], ["Si", 0.507, 0.1573, 0.5635], ["O", 0.2135, 0.199, 0.6], ["N", 0.1995, 0.3628, 0.7494], ["N", 0.8032, 0.8755, 0.4958], ["Si", 0.1974, 0.2391, 0.6534], ["O", 0.1275, 0.679, 0.6977], ["N", 0.3976, 0.2934, 0.7518], ["N", 0.2469, 0.5478, 0.6645], ["Si", 0.3808, 0.0123, 0.7875], ["O", 0.6773, 0.4225, 0.7842], ["Si", 0.3468, 0.3758, 0.2461], ["Si", 0.2625, 0.8627, 0.4198], ["O", 0.0492, 0.9419, 0.5976], ["Si", 0.3234, 0.1659, 0.4951], ["O", 0.1574, 0.9745, 0.2935], ["O", 0.3825, 0.8089, 0.6575], ["N", 0.6811, 0.5617, 0.5281], ["O", 0.6696, 0.6927, 0.3178], ["N", 0.2596, 0.1489, 0.8981], ["O", 0.7633, 0.8134, 0.5754], ["O", 0.0175, 0.6867, 0.6081], ["Si", 0.9846, 0.7626, 0.3955], ["O", 0.4827, 0.9158, 0.4898], ["O", 0.8492, 0.9468, 0.3475], ["O", 0.2183, 0.8885, 0.5635], ["N", 0.1813, 0.1124, 0.6906], ["O", 0.4584, 0.4833, 0.3583], ["N", 0.3482, 0.389, 0.6669], ["N", 0.0669, 0.2792, 0.6426], ["Si", 0.8239, 0.8124, 0.3195], ["Si", 0.1608, 0.2775, 0.8026], ["O", 0.9264, 0.2145, 0.3524], ["Si", 0.7225, 0.4277, 0.5388], ["N", 0.1173, 0.5169, 0.5808], ["O", 0.246, 0.9176, 0.6495], ["O", 0.5622, 0.2706, 0.4025], ["O", 0.2848, 0.2388, 0.2772], ["O", 0.1706, 0.0985, 0.518], ["Si", 0.9059, 0.239, 0.6636], ["O", 0.5797, 0.8919, 0.7155], ["O", 0.9447, 0.761, 0.5329], ["Si", 0.0194, 0.3235, 0.7513], ["Si", 0.9752, 0.4977, 0.3976], ["O", 0.2849, 0.758, 0.3881], ["Si", 0.3598, 0.4097, 0.7287], ["O", 0.4612, 0.3717, 0.2137], ["N", 0.4464, 0.7091, 0.3305], ["H", 0.2058, 0.4641, 0.2231], ["H", 0.1322, 0.3002, 0.2112], ["H", 0.9244, 0.3638, 0.2692], ["H", 0.4538, 0.2855, 0.2083], ["H", 0.9075, 0.6206, 0.8809], ["H", 0.5111, 0.4984, 0.9115], ["H", 0.7809, 0.459, 0.8857], ["H", 0.2051, 0.146, 0.9267]]}, "definitions": "The barrier for holes is the channel's valence edge less the insulator's, and that for electrons is the insulator's conduction edge less the channel's. By our own rule, the glass's valence edge passes over one filled level for every 20 anions, which in oxides usually puts it 0.2 to 0.7 eV under the highest, and with nitrogen can put it further. Its conduction edge passes over up to as many empty levels that are spread over fewer than ten atoms.", "run_times": ["r²SCAN and HSE06 on the channel in our DFT code, 2 runs (3 to 12 atoms): 10 to 58 s each on 16 vCPUs (AMD EPYC).", "melt, quench and vibrations of the glass with PET-MAD, 6 runs (118 atoms): 2,823 to 2,901 s each on 4 vCPUs (AMD EPYC).", "r²SCAN relaxation of the glass in our DFT code, 6 runs (118 atoms): 81 to 374 s each on 16 vCPUs (AMD EPYC, Intel Xeon).", "levels of the glass in our DFT code, once with HSE06 and twice with dielectric-dependent PBE0, 6 runs (118 atoms): 159 to 203 s each on 16 vCPUs (AMD EPYC).", "melt and quench of the film with PET-MAD, 16 runs (154 atoms): 1,053 to 3,859 s each on 4 vCPUs (AMD EPYC, Intel Xeon).", "relaxation of the sheet on the film with PET-MAD and D3, 16 runs (190 atoms): 431 to 784 s each on 4 vCPUs (AMD EPYC, Intel Xeon).", "r²SCAN+rVV10 relaxation of the stack in our DFT code, 16 runs (190 atoms): 70 to 214 s each on 16 vCPUs (AMD EPYC, Intel Xeon)."]}